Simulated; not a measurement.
{"formula": "Mg3Ag3In2", "space_group": "Pmmn", "property": "orbital make-up of the electronic states", "method": {"name": "r²SCAN, with Löwdin's projections of the states", "program": "our DFT code", "known_error": "In our tests on 61 crystals, our DFT code and VASP agreed within 0.05 eV on a centre and 1 point on a share nine times in ten, but another choice of orbitals often changes a share by 10 to 60% of itself, and typically moves a centre by 0.1 eV, or by 0.3 for an early metal's d and 0.7 for a metal's p."}, "notes": ["Our DFT code projects the states on free atoms' orbitals, made orthogonal by Löwdin's method, and our own script averages over energy, so counts and shares are approximate.", "A shell's centre is the mean energy of the middle 80% of its filled states, over all its element's atoms, and its marks are the means around their 10% and 90% points. Its count includes its share of the bonds, so a formally empty shell has one too.", "Energies are from the Fermi level, and states are counted down to −12 eV, or −17 for In 5s and In 5p. A shell may have gaps between its marks, so its centre is a mean and needn't be a level. Weight in a distant band can pull a mark far out, and the centre too.", "Densities of states are of both spins, and are converged to about 5%, except beside narrow peaks and in dips. Those at the Fermi level are averaged over about 0.1 eV, so beside a steep edge they take in its tail.", "These states are calculated without spin–orbit coupling, which would split In 5p."], "caution": "Some of these results are doubtful; see the notes after them.", "structure": {"origin_choice": 2, "cell": {"a": 4.88, "b": 12.278, "c": 5.195}, "sites": [["Mg", "2a", 0.25, 0.25, 0.1613], ["Mg", "4e", 0.25, 0.6197, 0.6755], ["Ag", "2b", 0.25, 0.75, 0.147], ["Ag", "4e", 0.25, 0.0016, 0.1655], ["In", "4e", 0.25, 0.1231, 0.6709]], "relaxed_in": "r²SCAN", "starting_structure": "a calculated one from the Alexandria database"}, "values": {"filled_shells": {"Ag 4d": {"electrons_per_atom": 9.8, "centre_eV": -5.37, "lower_mark_eV": -6.1, "upper_mark_eV": -4.5}, "In 5s": {"electrons_per_atom": 1.5, "centre_eV": -5.98, "lower_mark_eV": -8.5, "upper_mark_eV": -1.6}, "In 5p": {"electrons_per_atom": 3.1, "centre_eV": -3.05, "lower_mark_eV": -6.4, "upper_mark_eV": -0.6}}, "states_at_the_fermi_level_per_eV_per_atom": 0.22, "mean_states_per_eV_per_atom_in_ranges_from_the_fermi_level": {"−1.5 to 0 eV": 0.3, "−0.3 to 0 eV": 0.25, "0 to 0.3 eV": 0.21, "0 to 1.5 eV": 0.27}, "shares_at_the_fermi_level_percent": {"In 5p": 47, "In 5s": 6, "Ag 4d": 5, "the rest": 42}, "states_at_the_fermi_level_per_eV_per_atom_of_its_element": {"Ag 4d": 0.031, "In 5s": 0.051, "In 5p": 0.41}}, "ground_state": {"method": "r²SCAN", "program": "our DFT code", "energy_above_hull_meV_per_atom": 37, "magnetic_order": "none"}, "notes_on_the_results": {"notes": ["Within 1.5 eV of the Fermi level the density of states, per eV and atom and averaged over about 0.1 eV, is highest (0.39) at +1.05 eV. Within 1.5 eV of the Fermi level it is lowest (0.15) at +0.45 eV.", "The rest of the states lies in shells that aren't named, such as most elements' outer s, or in no orbital, as between the atoms. At the Fermi level it is so large that the named shells are a poor description. Most metals' empty p shells aren't projected on, so their neighbours' counts and shares take in part of that weight."]}, "run_times": {"this_property": ["Our DFT code, r²SCAN single point with density of states (16 atoms, 147 k-points, 1,092-point k-mesh for the density of states): 50 s on 16 vCPUs (Intel Xeon)."]}}